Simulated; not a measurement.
{"formula": "Sr11In7", "space_group": "Fm-3m", "property": "thermal expansion", "method": {"name": "the quasi-harmonic approximation to first order (Grüneisen's relation), by finite displacements in r²SCAN", "program": "The DFT code for the forces and stresses, with our own scripts for the phonons and their sums", "known_error": "In our test of r²SCAN on 24 metals, mostly elements, the mean coefficient near 300 K was typically 10% from the measured one, and nine in ten were within 27%."}, "notes": ["The phonons are frozen waves at one special wavevector, in a supercell of 144 atoms, with the crystal pulled and pushed by up to 0.8%.", "The modes and the stiffness are kept as at 0 K, so above 300 K a real crystal's coefficient usually rises further than these do.", "The full quasi-harmonic approximation, which lets the crystal soften as it swells, is no surer than the first order. Here the full approximation takes each frequency as a straight line in the strain. In our test on seven cubic crystals, a fifth to a third of its rise over the first-order value came from that simplification.", "The listed modes are at the volume of 0 K, and their Grüneisen parameters are for pressure from all sides. A single mode's is less sure than a group's, above all at a low frequency.", "Left out are defects, melting and other changes of phase, and any anharmonicity beyond the modes' shift with strain.", "The spins are held in their order of 0 K at every temperature, so the change of volume as that order is lost, as in Invar, is left out too, as is their heat capacity.", "In our test of r²SCAN on magnetic metals, the mean coefficient was 1% too high for Fe, 18% too high for Co, 19% too low for Ni (against values from memory), and 2.4 times the measured one for Cr, which is near its Néel point.", "A mean coefficient is over the directions, and at one temperature unless a range is named. The bulk moduli are Reuss's bound. Those at 0 and 300 K are the static lattice's at those temperatures' volumes, so they have only the softening that comes from swelling. The modes are grouped by frequency, and their Grüneisen parameters are weighted by heat capacity. Those, the thermal pressures and any compliances are at the volume of 0 K with zero-point motion, and the mean coefficient is the thermal pressure over three times the modulus there."], "caution": "Some of these results are doubtful; see the notes after them.", "values": {"mean_linear_expansion_at_300_K_1e-6_per_K": 17.4, "mean_linear_expansion_by_temperature_1e-6_per_K": {"100 K": 15.5, "200 K": 17.1, "300 K": 17.4, "400 K": 17.5, "500 K": 17.6, "700 K": 17.6, "1000 K": 17.5, "1300 K": null}, "mean_linear_expansion_from_300_to_1000_K_1e-6_per_K": 17.5, "fully_quasi_harmonic_expansion_at_300_K_1e-6_per_K": 19.1, "electrons_part_of_expansion_1e-6_per_K": -0.1, "mean_gruneisen_parameter_at_300_K": 1.25, "mean_frequency_by_third_of_the_modes_cm-1": {"lowest": 49, "middle": 80, "highest": 111}, "gruneisen_parameter_by_third_of_the_modes": {"lowest": 0.8, "middle": 1.5, "highest": 1.6}, "part_of_mean_expansion_by_third_of_the_modes_1e-6_per_K": {"lowest": 3.7, "middle": 6.7, "highest": 7.1}, "thermal_pressure_at_300_K_MPa_per_K": 1.3, "zero_point_swelling_percent_of_volume": 0.34, "volume_at_300_K_Å3_per_atom": 39.91, "density_at_300_K_g_per_cm3": 4.09, "static_bulk_modulus_GPa": 25, "bulk_modulus_at_0_K_GPa": 25, "bulk_modulus_at_300_K_GPa": 24, "heat_capacity_at_constant_pressure_at_300_K_J_per_K_mol_atoms": 25.5, "specific_heat_at_300_K_J_per_g_K": 0.26, "electrons_part_of_heat_capacity_J_per_K_mol_atoms": 0.4, "calculated_wavevectors": [{"at": "L", "modes_as_cm-1_and_gruneisen_parameter": [[25, -2.2], [25, -2.5], [27, 1.3], [28, 1.3], [29, 1.0], [29, 1.0], [36, 1.6], [36, 1.6], [38, 0.9], [42, 1.5], [45, 0.8], [46, -0.6], [47, 0.9], [47, 0.9], [49, 0.8], [49, -0.2], [49, -0.2], [51, 1.7], [52, 1.0], [52, 0.9], [55, 0.8], [56, 1.4], [57, 1.0], [57, 1.0], [57, 1.1], [57, 1.0], [58, 1.1], [58, 1.1], [59, 0.9], [60, 0.9], [62, 0.6], [63, 1.4], [63, 1.0], [63, 1.0], [64, 1.1], [64, 1.5], [64, 1.1], [68, 1.1], [68, 1.1], [70, 1.1], [70, 1.1], [71, 1.3], [74, 1.6], [74, 1.2], [75, 1.5], [75, 1.5], [77, 1.4], [77, 1.3], [77, 1.7], [77, 1.3], [77, 1.3], [78, 1.4], [78, 1.5], [78, 1.5], [79, 1.4], [80, 1.4], [81, 1.3], [82, 1.6], [82, 1.6], [83, 1.4], [86, 1.5], [86, 1.5], [88, 1.8], [88, 1.8], [89, 1.7], [89, 1.6], [90, 1.9], [91, 1.6], [91, 1.5], [91, 1.6], [92, 1.7], [92, 1.6], [92, 1.6], [92, 1.6], [92, 1.3], [94, 1.9], [94, 1.5], [94, 1.5], [94, 1.7], [94, 1.5], [96, 1.3], [96, 1.6], [96, 1.6], [97, 1.7], [103, 1.5], [103, 1.5], [104, 1.5], [105, 1.6], [105, 1.6], [106, 1.3], [108, 1.9], [109, 1.6], [109, 1.6], [110, 1.4], [116, 1.6], [117, 1.8], [117, 1.7], [117, 1.7], [118, 1.7], [119, 1.7], [124, 1.4], [127, 1.5], [127, 1.5], [134, 1.6], [134, 1.6], [137, 1.6], [163, 1.4], [163, 1.3]]}]}, "structure": {"cell": {"a": 17.815}, "sites": [["Sr", "4a", 0, 0, 0], ["Sr", "4b", 0.5, 0.5, 0.5], ["Sr", "32f", 0.3705, 0.3705, 0.3705], ["Sr", "48h", 0, 0.1677, 0.1677], ["In", "24e", 0.2813, 0, 0], ["In", "32f", 0.19, 0.19, 0.19]], "relaxed_in": "r²SCAN", "starting_structure": "a calculated one from the Materials Project"}, "ground_state": {"method": "r²SCAN", "program": "dft", "energy_above_hull_meV_per_atom": 11, "magnetic_order": "antiferromagnetic"}, "notes_on_the_results": {"notes": ["As a check, a set that samples the zone more coarsely (one special wavevector, in a supercell of 72 atoms) gives a mean coefficient of 18.0 × 10⁻⁶/K and a mean Grüneisen parameter of 1.29, both at 300 K. Both sets were chosen by the learned potential PET-OMat, which gives 12.8 × 10⁻⁶/K for the mean coefficient at 300 K, on a structure that the potential relaxed and DFT didn't.", "By 1300 K its mean length has changed by over 1.7%, beyond which this first-order theory isn't trusted. At face value, and if the crystal stays solid, its mean coefficient is 17.4 × 10⁻⁶/K at 1300 K, which isn't counted as a result.", "In the coarser set of wavevectors, the Grüneisen parameters of the groups of modes differ by up to 0.11, and their mean frequencies by up to 1%.", "Modes with a negative Grüneisen parameter cancel 4% of what the rest adds to the mean coefficient. In the coarser set that share is 1%.", "In DFT the crystal has no imaginary mode at the wavevectors that were calculated for these numbers, near the volume that zero-point motion gives it. The electrons are smeared by 0.25 eV, which can hide an instability that comes from states near the Fermi level. The crystal is stable throughout the zone in the learned potential PET-OMat, on a structure that the potential relaxed and DFT didn't.", "A separate calculation of its harmonic spectrum, by frozen waves, found no imaginary mode at its own wavevectors.", "The remaining notes are on the crystal's structure and ground state.", "DFT often gives a metal weak moments that the real one lacks, so this one's may not be real."]}, "run_times": {"this_property": ["The learned potential PET-OMat, relaxation, and quasi-harmonic phonons in supercells (36-atom unit cell): 26 s on 16 vCPUs (AMD EPYC).", "r²SCAN single point, 48 runs (72 atoms, spin-polarised): from 81 s (3×3×3 k-mesh) to 85 min (12 k-points) on 16 vCPUs, summing to 15 h.", "r²SCAN single point, 62 runs (144 atoms, 8 k-points, spin-polarised, 528 eV cutoff): 17 to 43 min each on 32 vCPUs (Intel Xeon), summing to 27 h.", "Together these used 1094 vCPU-hours."]}}